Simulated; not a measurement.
{"formula": "Cs2PO3F", "space_group": "Pnma", "property": "electric field gradients and quadrupole couplings", "method": {"name": "r²SCAN", "program": "dft", "known_error": "In our tests on 74 crystals, 83 quadrupole couplings of various elements lay typically 10% from the measured ones, and within 25% four times in five, though small ones can be far off."}, "notes": ["The gradients are for atoms at rest. Vzz is the tensor's principal value of largest size. A coupling is the size of eQVzz/h, for the isotope's tabulated quadrupole moment Q (Stone, IAEA, INDC(NDS)-0833, 2021). A site's number counts its element's sites in the structure's order.", "The remaining notes are on the crystal's structure and ground state.", "The gap in r²SCAN is typically 20 to 30% too narrow, by our tests."], "values": {"sites": {"Cs1": {"Vzz_1e21_V_per_m2": -6.4, "asymmetry": 0.24, "isotope": "133Cs", "quadrupole_coupling_size_MHz": 0.531, "highest_NQR_line_MHz": 0.113}, "Cs2": {"Vzz_1e21_V_per_m2": 6.92, "asymmetry": 0.23, "isotope": "133Cs", "quadrupole_coupling_size_MHz": 0.574, "highest_NQR_line_MHz": 0.122}, "P": {"Vzz_1e21_V_per_m2": 9.86, "asymmetry": 0.02}, "O1": {"Vzz_1e21_V_per_m2": 7.71, "asymmetry": 0.28, "Vzz_axis": "towards a neighbouring P", "isotope": "17O", "quadrupole_coupling_size_MHz": 4.77, "highest_NQR_line_MHz": 1.41}, "O2": {"Vzz_1e21_V_per_m2": 7.59, "asymmetry": 0.27, "Vzz_axis": "towards a neighbouring P", "isotope": "17O", "quadrupole_coupling_size_MHz": 4.7, "highest_NQR_line_MHz": 1.39}, "F": {"Vzz_1e21_V_per_m2": 15.5, "asymmetry": 0.01}}}, "structure": {"cell": {"a": 8.353, "b": 6.374, "c": 11.019}, "sites": [["Cs", "4c", 0.0023, 0.25, 0.213], ["Cs", "4c", 0.3281, 0.25, 0.9167], ["P", "4c", 0.2523, 0.25, 0.5835], ["O", "4c", 0.2021, 0.25, 0.4516], ["O", "8d", 0.2156, 0.0499, 0.6514], ["F", "4c", 0.4498, 0.25, 0.5767]], "relaxed_in": "r²SCAN", "starting_structure": "a measured one from the Crystallography Open Database"}, "ground_state": {"method": "r²SCAN", "program": "dft", "energy_above_hull_meV_per_atom": 0, "magnetic_order": "none"}, "notes_on_the_results": {"notes": ["By Löwdin's projections, O1's p orbital along the axis of Vzz holds 1.55 electrons, and the two across it 1.75 each on average; O2's p orbital along the axis of Vzz holds 1.55 electrons, and the two across it 1.75 each on average. These counts move charge from anions to cations, so they compare only between sites with like neighbours, and to about 0.03 electron. In our tests an imbalance of under 0.2 electron followed the gradient poorly."]}, "run_times": {"this_property": ["r²SCAN single point with electric field gradients (28 atoms, 72 k-points): 12 s on 16 vCPUs (AMD EPYC).", "r²SCAN single point (28 atoms, 72 k-points): 16 s on 16 vCPUs (AMD EPYC).", "Together these used 7.5 vCPU-minutes."]}}